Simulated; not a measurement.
{"material": "Zr₃Au on SiGe(110)", "family": "metallic compounds on silicon and germanium", "design": {"semiconductor": "SiGe", "face": "(110)", "contact": "Zr3Au"}, "name": "Zr₃Au on SiGe(110)", "semiconductor": "SiGe", "semiconductor_face": "(110)", "contact": "Zr3Au", "contact_structure": "relaxed from COD 1510331", "contact_space_group": "Pm-3n", "spin": "none, so any magnetic order is left out", "terminating_element": null, "segregated_element": null, "method": "Periodic cells of alternating semiconductor and contact, each with two interfaces and its own orientation of the contact, which takes the strain. The learned potential PET-MAD chose each cell's endings and arrangement. Our DFT code then relaxed all but the semiconductor's middle in r²SCAN (PAW, 480 eV). A barrier joins r²SCAN's Fermi level to the bulk's HSE06 band edges through the electrostatic potential in that middle, with spin–orbit coupling in the valence edge. It and the interface energy are means of the cell's two interfaces. The interface energy is against the bulk semiconductor and the strained contact, whose strain energy is the learned potential's, at the chemical potentials given, which are in the middle of any range that is left free, and against the pure element for any added atoms. That with no reservoir has each cell at the potentials that favour it least, of those that the two crystals allow. A relaxation has settled once its forces are under 0.12 eV/Å and the next step promises under 0.03 eV, or once they are under 0.35 eV/Å and two steps have gained under 0.03 eV.", "check_against_measurements": {"summary": "This method failed its comparison with measurements on such contacts. Against published barriers of 12 compound contacts on Si and Ge, half of them sputtered nitrides and most with one reading, it was 0.30 eV off (root mean square). The difference between two contacts was 0.36 eV off, which is worse than the 0.26 eV of predicting none, and had the right sign in only 7 of 18 pairs that differ by 0.2 eV or more. Three of the nitrides, including the worst miss, had an amorphous layer at the interface, which the calculation lacks, but it fails without them too. SiGe and interface energies are unchecked. So these values are this method's, and aren't known to be a real contact's.", "properties": {}}, "notes": ["every interface is clean and at 0 K; the search lets the outer 3 to 4 Å of each crystal mix, which for a reactive metal can take up most or all of the contact, as that may be only 11 Å thick", "the search is short and can miss the lowest arrangement, and the barriers have no image lowering or band bending", "the k-mesh is shifted to leave out the zone's centre, so states at a band's very edge aren't sampled; a negative barrier means that the Fermi level lies in the band, and its size is rough", "VASP supplied the band edges' small steps from the k-mesh to the true extrema, and the spin–orbit shift", "SiGe is an ordered crystal, which stands for the alloy with equal parts"], "caution": "Some of these results are doubtful; see the notes after them.", "electron_barrier_eV": 0.56, "hole_barrier_eV": 0.47, "hse06_band_gap_eV": 1.03, "interface_energy_J_per_m2": -0.93, "interface_energy_with_no_reservoir_J_per_m2": -0.79, "values_are": "means over the cells", "cells_without_a_result": 0, "barrier_standard_error_eV": 0.1, "barrier_standard_error_is": "from the 0.14 eV by which such a contact's cells usually scatter", "chemical_potentials_against_the_elements_eV": {"Si": 0.01, "Ge": 0.01, "Zr": -0.25, "Au": -0.78}, "cells": [{"contact_face": "(110)", "contact_strains_percent": [0.7, 0.7], "area_angstrom2": 43.5, "formula": "Au6Ge24Si25Zr20", "electron_barrier_eV": 0.58, "hole_barrier_eV": 0.46, "interface_energy_J_per_m2": -0.86, "depth_of_the_deepest_atom_whose_bonding_differs_from_the_bulks_angstrom": 6.0, "k_mesh": [6, 4, 1], "largest_force_eV_per_angstrom": 0.077, "relaxation_settled": true, "thickest_mixed_layer_angstrom": 3.7, "contact_atoms": 26, "contact_atoms_over_3.6_angstrom_from_the_semiconductors": 6, "structure_from_the_learned_potential": {"lattice_angstrom": [[0.0, 5.545, 0.0], [-7.841, 0.0, 0.0], [0.54, -2.257, 35.425]], "species": ["Zr", "Zr", "Au", "Au", "Si", "Zr", "Si", "Ge", "Zr", "Zr", "Zr", "Ge", "Ge", "Ge", "Si", "Si", "Ge", "Si", "Ge", "Ge", "Si", "Si", "Si", "Ge", "Ge", "Si", "Si", "Ge", "Ge", "Si", "Si", "Ge", "Ge", "Si", "Si", "Ge", "Ge", "Si", "Si", "Ge", "Ge", "Si", "Si", "Ge", "Ge", "Si", "Si", "Ge", "Ge", "Ge", "Ge", "Si", "Ge", "Zr", "Si", "Zr", "Zr", "Si", "Si", "Zr", "Si", "Au", "Au", "Zr", "Zr", "Zr", "Zr", "Zr", "Zr", "Au", "Au", "Zr", "Zr", "Zr", "Zr"], "cartesian_positions_angstrom": [[-3.939, 2.555, -16.083], [-5.998, 5.373, -15.713], [-6.821, 2.574, -15.226], [-3.03, 5.501, -15.094], [-0.643, 5.016, -14.562], [-1.737, 2.526, -14.119], [-4.472, 3.978, -13.783], [-7.342, 1.074, -13.044], [-4.665, 1.304, -12.715], [-7.013, 3.864, -12.348], [-1.935, 5.447, -12.075], [-2.217, 2.742, -11.495], [-4.438, 4.0, -11.348], [-6.049, 1.549, -10.017], [-7.717, 5.328, -9.968], [-3.988, 0.2, -9.778], [-1.813, 1.263, -9.587], [-5.89, 2.752, -7.912], [-3.952, 4.165, -7.883], [-7.811, 4.164, -7.861], [-1.939, 2.802, -7.782], [-3.929, -0.014, -5.896], [0.011, -0.002, -5.895], [-5.873, 1.396, -5.911], [-1.961, 1.373, -5.855], [-1.96, 2.772, -3.921], [-5.881, 2.772, -3.921], [-3.921, 4.158, -3.921], [0.0, 4.158, -3.921], [0.0, 0.0, -1.96], [-3.921, 0.0, -1.96], [-1.96, 1.386, -1.96], [-5.881, 1.386, -1.96], [-5.881, 2.772, 0.0], [-1.96, 2.772, 0.0], [0.0, 4.158, 0.0], [-3.921, 4.158, 0.0], [-3.921, 0.0, 1.96], [0.0, 0.0, 1.96], [-5.881, 1.386, 1.96], [-1.96, 1.386, 1.96], [-1.96, 2.772, 3.921], [-5.881, 2.772, 3.921], [-3.921, 4.158, 3.921], [0.0, 4.158, 3.921], [0.066, -0.019, 5.836], [-3.903, 0.059, 5.872], [-1.94, 1.487, 6.068], [-5.884, 1.451, 5.912], [-6.846, 3.784, 7.234], [-4.421, 4.299, 7.807], [-4.982, 1.071, 8.67], [-2.386, 0.204, 9.259], [-7.868, 1.421, 8.238], [-0.75, 4.003, 8.97], [-3.123, 2.858, 9.664], [-6.218, 4.434, 10.06], [-6.127, 1.689, 10.662], [-1.02, 4.514, 11.307], [-3.685, 5.775, 11.62], [-4.674, 3.142, 12.017], [-2.306, 2.907, 12.71], [-6.43, 0.285, 12.775], [-7.234, 3.058, 13.256], [-1.502, 0.3, 13.67], [-4.394, 1.679, 14.536], [-4.398, 4.446, 14.535], [-1.383, 3.074, 15.518], [-7.302, 0.277, 15.491], [-2.443, 0.282, 16.482], [-6.339, 3.059, 16.496], [-3.461, 3.067, 17.449], [-5.374, 0.292, 17.48], [-0.516, 1.638, 18.367], [-0.471, 4.418, 18.426]]}, "structure_relaxed_in_r2scan": {"lattice_angstrom": [[0.0, 5.545, 0.0], [-7.841, 0.0, 0.0], [0.583, -2.177, 35.345]], "species": ["Zr", "Zr", "Au", "Au", "Si", "Zr", "Si", "Ge", "Zr", "Zr", "Zr", "Ge", "Ge", "Ge", "Si", "Si", "Ge", "Si", "Ge", "Ge", "Si", "Si", "Si", "Ge", "Ge", "Si", "Si", "Ge", "Ge", "Si", "Si", "Ge", "Ge", "Si", "Si", "Ge", "Ge", "Si", "Si", "Ge", "Ge", "Si", "Si", "Ge", "Ge", "Si", "Si", "Ge", "Ge", "Ge", "Ge", "Si", "Ge", "Zr", "Si", "Zr", "Zr", "Si", "Si", "Zr", "Si", "Au", "Au", "Zr", "Zr", "Zr", "Zr", "Zr", "Zr", "Au", "Au", "Zr", "Zr", "Zr", "Zr"], "cartesian_positions_angstrom": [[-3.91, 2.434, -16.059], [-6.046, 5.306, -15.69], [-6.796, 2.538, -15.181], [-3.029, 5.354, -15.087], [-0.654, 4.889, -14.532], [-1.711, 2.389, -14.116], [-4.512, 3.881, -13.744], [-7.316, 0.954, -13.056], [-4.663, 1.15, -12.714], [-6.962, 3.75, -12.26], [-1.903, 5.366, -12.047], [-2.232, 2.687, -11.52], [-4.419, 3.973, -11.302], [-6.077, 1.642, -10.036], [-7.682, 5.33, -9.978], [-4.01, 0.267, -9.766], [-1.807, 1.258, -9.58], [-5.894, 2.764, -7.889], [-3.972, 4.199, -7.896], [-7.809, 4.195, -7.85], [-1.937, 2.839, -7.795], [-3.92, -0.003, -5.888], [0.005, 0.018, -5.883], [-5.87, 1.397, -5.903], [-1.968, 1.399, -5.871], [-1.96, 2.772, -3.921], [-5.881, 2.772, -3.921], [-3.921, 4.158, -3.921], [0.0, 4.158, -3.921], [0.0, 0.0, -1.96], [-3.921, 0.0, -1.96], [-1.96, 1.386, -1.96], [-5.881, 1.386, -1.96], [-5.881, 2.772, 0.0], [-1.96, 2.772, 0.0], [0.0, 4.158, 0.0], [-3.921, 4.158, 0.0], [-3.921, 0.0, 1.96], [0.0, 0.0, 1.96], [-5.881, 1.386, 1.96], [-1.96, 1.386, 1.96], [-1.96, 2.772, 3.921], [-5.881, 2.772, 3.921], [-3.921, 4.158, 3.921], [0.0, 4.158, 3.921], [0.048, 0.021, 5.808], [-3.906, 0.045, 5.859], [-1.973, 1.518, 6.099], [-5.872, 1.465, 5.937], [-6.912, 3.814, 7.223], [-4.452, 4.289, 7.798], [-4.98, 1.09, 8.578], [-2.336, 0.214, 9.292], [-7.879, 1.41, 8.25], [-0.792, 3.961, 8.933], [-3.159, 2.831, 9.639], [-6.255, 4.413, 10.014], [-6.139, 1.692, 10.582], [-1.041, 4.43, 11.289], [-3.734, 5.756, 11.599], [-4.702, 3.142, 11.983], [-2.356, 2.908, 12.717], [-6.436, 0.363, 12.764], [-7.214, 3.143, 13.257], [-1.53, 0.333, 13.599], [-4.39, 1.688, 14.556], [-4.352, 4.434, 14.56], [-1.379, 3.06, 15.478], [-7.31, 0.253, 15.49], [-2.42, 0.258, 16.441], [-6.319, 3.05, 16.47], [-3.446, 3.061, 17.44], [-5.326, 0.284, 17.432], [-0.476, 1.633, 18.277], [-0.451, 4.391, 18.331]]}}, {"contact_face": "(100)", "contact_strains_percent": [6.8, 0.7], "area_angstrom2": 65.2, "formula": "Au9Ge42Si43Zr33", "electron_barrier_eV": 0.55, "hole_barrier_eV": 0.48, "interface_energy_J_per_m2": -1.01, "k_mesh": [6, 2, 1], "largest_force_eV_per_angstrom": 0.074, "relaxation_settled": true, "thickest_mixed_layer_angstrom": 3.7, "contact_atoms": 42, "contact_atoms_over_3.6_angstrom_from_the_semiconductors": 13, "structure_from_the_learned_potential": {"lattice_angstrom": [[0.0, 5.545, 0.0], [-11.762, 0.0, 0.0], [-0.673, 0.482, 40.676]], "species": ["Au", "Zr", "Zr", "Au", "Zr", "Zr", "Zr", "Zr", "Si", "Si", "Ge", "Au", "Si", "Zr", "Zr", "Ge", "Ge", "Zr", "Zr", "Zr", "Zr", "Ge", "Si", "Si", "Si", "Ge", "Ge", "Si", "Ge", "Si", "Ge", "Ge", "Si", "Si", "Si", "Si", "Ge", "Ge", "Ge", "Si", "Si", "Si", "Ge", "Ge", "Ge", "Si", "Si", "Si", "Ge", "Ge", "Ge", "Si", "Si", "Si", "Ge", "Ge", "Ge", "Si", "Si", "Si", "Ge", "Ge", "Ge", "Si", "Si", "Si", "Ge", "Ge", "Ge", "Si", "Si", "Si", "Ge", "Ge", "Ge", "Ge", "Ge", "Si", "Si", "Si", "Ge", "Si", "Ge", "Ge", "Si", "Ge", "Si", "Ge", "Si", "Ge", "Si", "Si", "Ge", "Ge", "Zr", "Si", "Zr", "Ge", "Zr", "Si", "Zr", "Ge", "Si", "Zr", "Zr", "Zr", "Au", "Au", "Si", "Zr", "Zr", "Au", "Au", "Zr", "Zr", "Zr", "Zr", "Zr", "Zr", "Au", "Au", "Zr", "Zr", "Zr", "Zr", "Zr", "Zr"], "cartesian_positions_angstrom": [[-1.206, 1.121, -16.336], [-10.044, 2.41, -16.265], [-4.336, 5.212, -16.381], [-6.927, 1.082, -16.179], [-4.155, 2.417, -16.194], [-9.988, 5.146, -15.79], [-7.191, 3.798, -14.491], [-0.942, 3.807, -14.464], [-2.731, 0.69, -14.378], [-8.234, 1.185, -14.089], [-0.037, 1.115, -13.941], [-4.115, 4.078, -13.819], [-9.933, 3.19, -13.686], [-5.142, 1.317, -13.163], [-10.002, 5.412, -12.271], [-7.171, 5.279, -12.235], [-2.743, 2.688, -12.07], [-1.986, 5.431, -11.919], [-8.11, 2.596, -11.662], [-11.731, 2.712, -11.607], [-5.085, 3.916, -11.109], [-5.989, 1.409, -9.982], [-11.722, 5.228, -9.99], [-8.014, 5.396, -9.943], [-3.827, 0.275, -9.87], [-9.933, 1.422, -9.812], [-1.745, 1.506, -9.702], [-5.866, 2.775, -7.95], [-3.906, 4.202, -7.95], [-9.814, 2.705, -7.804], [-11.718, 4.161, -7.82], [-7.867, 4.12, -7.856], [-1.932, 2.824, -7.764], [0.007, 0.005, -5.874], [-7.826, -0.007, -5.9], [-3.942, -0.014, -5.918], [-1.972, 1.367, -5.861], [-9.788, 1.358, -5.84], [-5.874, 1.412, -5.926], [-9.802, 2.772, -3.921], [-5.881, 2.772, -3.921], [-1.96, 2.772, -3.921], [0.0, 4.158, -3.921], [-7.841, 4.158, -3.921], [-3.921, 4.158, -3.921], [-7.841, 0.0, -1.96], [-3.921, 0.0, -1.96], [0.0, 0.0, -1.96], [-9.802, 1.386, -1.96], [-5.881, 1.386, -1.96], [-1.96, 1.386, -1.96], [-5.881, 2.772, 0.0], [-1.96, 2.772, 0.0], [-9.802, 2.772, 0.0], [-7.841, 4.158, 0.0], [-3.921, 4.158, 0.0], [0.0, 4.158, 0.0], [-3.921, 0.0, 1.96], [0.0, 0.0, 1.96], [-7.841, 0.0, 1.96], [-5.881, 1.386, 1.96], [-1.96, 1.386, 1.96], [-9.802, 1.386, 1.96], [-1.96, 2.772, 3.921], [-9.802, 2.772, 3.921], [-5.881, 2.772, 3.921], [-3.921, 4.158, 3.921], [0.0, 4.158, 3.921], [-7.841, 4.158, 3.921], [0.005, -0.019, 5.916], [-7.852, -0.003, 5.883], [-3.925, 0.017, 5.856], [-1.944, 1.382, 5.879], [-9.81, 1.386, 5.891], [-5.894, 1.39, 5.891], [-3.924, 4.147, 7.778], [-7.864, 4.161, 7.848], [-1.949, 2.788, 7.827], [-5.897, 2.78, 7.86], [-9.812, 2.748, 7.876], [-11.747, 4.171, 7.928], [-3.93, 5.519, 9.718], [-1.967, 1.352, 9.743], [-5.884, 1.347, 9.8], [-7.832, 5.513, 9.835], [-9.812, 1.376, 9.868], [-0.031, 5.522, 9.961], [-3.984, 4.047, 11.567], [-9.89, 2.943, 11.727], [-7.702, 4.123, 11.777], [-2.027, 2.628, 11.755], [-5.865, 2.509, 11.935], [-0.108, 4.339, 12.115], [-2.884, 1.045, 13.44], [-5.518, 5.338, 13.509], [-10.027, 1.662, 13.64], [-9.177, 4.499, 14.1], [-7.73, 1.396, 14.1], [-2.558, 3.893, 14.11], [-4.911, 2.534, 14.379], [-0.389, 0.371, 14.611], [-6.904, 3.746, 15.389], [-0.372, 3.038, 15.468], [-3.081, 1.427, 16.227], [-9.498, 1.851, 16.32], [-6.281, 1.165, 16.406], [-4.469, 4.301, 16.48], [-10.508, 4.585, 16.65], [-0.419, 1.342, 17.222], [-1.733, 4.336, 17.543], [-7.819, 4.277, 17.819], [-1.943, 1.561, 19.164], [-7.74, 1.545, 19.026], [-10.605, 0.21, 19.239], [-4.717, 0.122, 19.077], [-10.72, 2.977, 19.235], [-4.717, 2.873, 19.004], [-1.835, 4.323, 20.452], [-7.71, 4.317, 20.54], [-10.688, 4.337, 21.912], [-4.755, 4.296, 21.747], [-3.309, 1.577, 21.761], [-9.181, 1.505, 21.927], [-0.369, 1.49, 21.844], [-6.286, 1.587, 21.702], [-1.828, 4.349, 23.223], [-7.818, 4.296, 23.238]]}, "structure_relaxed_in_r2scan": {"lattice_angstrom": [[0.0, 5.545, 0.0], [-11.762, 0.0, 0.0], [-0.71, 0.54, 40.617]], "species": ["Au", "Zr", "Zr", "Au", "Zr", "Zr", "Zr", "Zr", "Si", "Si", "Ge", "Au", "Si", "Zr", "Zr", "Ge", "Ge", "Zr", "Zr", "Zr", "Zr", "Ge", "Si", "Si", "Si", "Ge", "Ge", "Si", "Ge", "Si", "Ge", "Ge", "Si", "Si", "Si", "Si", "Ge", "Ge", "Ge", "Si", "Si", "Si", "Ge", "Ge", "Ge", "Si", "Si", "Si", "Ge", "Ge", "Ge", "Si", "Si", "Si", "Ge", "Ge", "Ge", "Si", "Si", "Si", "Ge", "Ge", "Ge", "Si", "Si", "Si", "Ge", "Ge", "Ge", "Si", "Si", "Si", "Ge", "Ge", "Ge", "Ge", "Ge", "Si", "Si", "Si", "Ge", "Si", "Ge", "Ge", "Si", "Ge", "Si", "Ge", "Si", "Ge", "Si", "Si", "Ge", "Ge", "Zr", "Si", "Zr", "Ge", "Zr", "Si", "Zr", "Ge", "Si", "Zr", "Zr", "Zr", "Au", "Au", "Si", "Zr", "Zr", "Au", "Au", "Zr", "Zr", "Zr", "Zr", "Zr", "Zr", "Au", "Au", "Zr", "Zr", "Zr", "Zr", "Zr", "Zr"], "cartesian_positions_angstrom": [[-1.188, 1.04, -16.317], [-10.058, 2.398, -16.265], [-4.312, 5.134, -16.352], [-6.968, 1.016, -16.183], [-4.192, 2.363, -16.141], [-10.032, 5.142, -15.785], [-7.194, 3.746, -14.502], [-1.023, 3.773, -14.462], [-2.713, 0.69, -14.357], [-8.292, 1.195, -14.08], [-0.067, 1.061, -13.875], [-4.134, 4.092, -13.749], [-9.935, 3.169, -13.685], [-5.07, 1.34, -13.074], [-9.963, 5.407, -12.249], [-7.117, 5.243, -12.265], [-2.788, 2.74, -11.891], [-2.019, 5.455, -11.88], [-8.135, 2.556, -11.649], [-11.754, 2.767, -11.647], [-5.097, 3.965, -11.002], [-6.004, 1.448, -9.999], [-11.692, 5.171, -9.965], [-8.019, 5.412, -10.0], [-3.815, 0.367, -9.839], [-10.046, 1.472, -9.84], [-1.669, 1.481, -9.661], [-5.882, 2.805, -7.938], [-3.905, 4.234, -7.965], [-9.808, 2.688, -7.793], [-11.711, 4.141, -7.794], [-7.888, 4.15, -7.901], [-1.934, 2.831, -7.744], [0.014, 0.014, -5.866], [-7.829, -0.013, -5.906], [-3.938, -0.01, -5.915], [-1.973, 1.372, -5.857], [-9.778, 1.361, -5.833], [-5.877, 1.416, -5.93], [-9.802, 2.772, -3.921], [-5.881, 2.772, -3.921], [-1.96, 2.772, -3.921], [0.0, 4.158, -3.921], [-7.841, 4.158, -3.921], [-3.921, 4.158, -3.921], [-7.841, 0.0, -1.96], [-3.921, 0.0, -1.96], [0.0, 0.0, -1.96], [-9.802, 1.386, -1.96], [-5.881, 1.386, -1.96], [-1.96, 1.386, -1.96], [-5.881, 2.772, 0.0], [-1.96, 2.772, 0.0], [-9.802, 2.772, 0.0], [-7.841, 4.158, 0.0], [-3.921, 4.158, 0.0], [0.0, 4.158, 0.0], [-3.921, 0.0, 1.96], [0.0, 0.0, 1.96], [-7.841, 0.0, 1.96], [-5.881, 1.386, 1.96], [-1.96, 1.386, 1.96], [-9.802, 1.386, 1.96], [-1.96, 2.772, 3.921], [-9.802, 2.772, 3.921], [-5.881, 2.772, 3.921], [-3.921, 4.158, 3.921], [0.0, 4.158, 3.921], [-7.841, 4.158, 3.921], [0.012, -0.016, 5.912], [-7.849, -0.005, 5.883], [-3.921, 0.016, 5.854], [-1.942, 1.379, 5.874], [-9.805, 1.386, 5.89], [-5.89, 1.39, 5.89], [-3.914, 4.152, 7.772], [-7.858, 4.158, 7.846], [-1.944, 2.787, 7.816], [-5.884, 2.785, 7.856], [-9.805, 2.743, 7.879], [-11.743, 4.166, 7.918], [-3.912, 5.524, 9.708], [-1.954, 1.353, 9.727], [-5.864, 1.364, 9.804], [-7.815, 5.521, 9.823], [-9.808, 1.368, 9.875], [-0.026, 5.508, 9.953], [-3.989, 4.074, 11.579], [-9.884, 2.934, 11.739], [-7.684, 4.12, 11.752], [-2.052, 2.644, 11.722], [-5.888, 2.475, 11.983], [-0.105, 4.332, 12.124], [-2.902, 1.037, 13.414], [-5.486, 5.272, 13.525], [-9.978, 1.68, 13.679], [-9.106, 4.516, 14.089], [-7.674, 1.363, 14.058], [-2.518, 3.9, 14.163], [-4.873, 2.531, 14.368], [-0.396, 0.417, 14.511], [-6.93, 3.633, 15.364], [-0.343, 3.024, 15.474], [-3.102, 1.406, 16.237], [-9.543, 1.829, 16.36], [-6.244, 1.14, 16.393], [-4.459, 4.325, 16.452], [-10.504, 4.603, 16.585], [-0.462, 1.333, 17.2], [-1.717, 4.298, 17.514], [-7.828, 4.379, 17.772], [-1.948, 1.58, 19.171], [-7.749, 1.588, 19.052], [-10.617, 0.222, 19.218], [-4.767, 0.112, 19.099], [-10.652, 3.038, 19.203], [-4.738, 2.926, 18.98], [-1.871, 4.336, 20.417], [-7.708, 4.339, 20.54], [-10.715, 4.354, 21.872], [-4.767, 4.287, 21.734], [-3.318, 1.587, 21.738], [-9.211, 1.502, 21.859], [-0.401, 1.496, 21.791], [-6.281, 1.584, 21.684], [-1.903, 4.341, 23.205], [-7.864, 4.315, 23.206]]}}], "notes_on_the_results": {"notes": ["in all of its cells the two crystals have mixed, so the interface isn't abrupt: the barrier there is that of the mixed layer found, and not of the contact's own crystal and face, and the interface energy includes the heat of that reaction, as far as this thin cell and short search let it go", "the search could add or remove atoms at the chemical potentials given, as if from a reservoir, and the interface energy includes what that gained; had the two crystals been their only source, with pure elements left over, the same cells would give −0.79 J/m², or less if those elements reacted in turn"]}, "run_times": ["structure search with the learned potential PET-MAD, 3 runs (75 to 172 atoms): 632 to 1,007 s each on 16 vCPUs (AMD EPYC).", "r²SCAN relaxation in our DFT code, 2 runs (75 to 127 atoms): 66 to 470 s each on 16 vCPUs (AMD EPYC, Intel Xeon).", "r²SCAN single point in our DFT code (75 atoms): 246 s on 16 vCPUs (AMD EPYC).", "r²SCAN single point in our DFT code (127 atoms): 124 s on 16 vCPUs (AMD EPYC)."]}